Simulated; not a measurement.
{"material": "amorphous B₂Hf₂O₇ on GaN", "family": "amorphous insulators on GaN and silicon carbide", "design": {"channel": "GaN", "host": "Hf", "guest": "B", "share": 0.5, "nitrogen": 0}, "what": "one periodic stack of amorphous B₂Hf₂O₇ and GaN(0001), with two interfaces", "formula": "Ga120Hf22B22H18N120O86", "method": "Quenched from the melt with the learned potential PET-MAD, and partly relaxed in r²SCAN with the channel's inner planes held. The barriers use this stack's line-up, HSE06 edges for the channel, and dielectric-dependent PBE0 edges for the vibrating glass. The channel is two mirrored halves, whose backs are capped with hydrogen and face each other across a gap.", "check_against_measurements": {"summary": "Barriers for holes were compared with 18 photoemission values from three groups, mostly of simple oxides on GaN. A change of insulator within one group's values was 0.63 eV off, against 1.03 eV for predicting no change, but among the metal oxides alone it was hardly better than predicting no change. Barriers for electrons failed the same check (1.6 eV off, no better than no change), and oxynitrides, the interface's own dipole and the other properties are unchecked.", "properties": {"barrier for holes": {"bar": "missed, with an error in a change of 0.63 eV, where 0.5 was allowed and predicting no change gives 1.03", "least_change_taken_as_resolved": "0.65 eV"}}, "failed": {"barrier for electrons": "an error in a change of 1.63 eV, against a bar of 0.50 and 1.60 for predicting no change"}}, "known_limit": "Against 12 measured cases on GaN and SiC, ten of this method's conduction edges were within about 0.8 eV, as often high as low. MgO's was about 3 eV too low, and that of an oxide of Al and Ti 1.5 eV too high. So a change in the barrier for electrons between insulators was no better than predicting none.", "caveats": ["By our own rule, a cell is partly crystallised if its cations' strongest Bragg peak is over half a perfect crystal's. Glassy ones have 0.15 to 0.4 of it, and some lie between.", "The hybrid's gaps of these glasses can miss those of real films by about 2 eV either way. Silica's is 9.9 eV against a measured 8.9 (Afanas'ev and Stesmans, 2000), and MgO's barriers on GaN are 2.3 eV for holes and 0.1 for electrons, against a measured 1.2 and 2.8 (Supardan and colleagues, 2019)."], "against_photoemission": "This very pair wasn't compared. In the check's HfO₂ on GaN, the barrier for holes is 0.31 eV above the median of 2 series of measurements (whose values span 1.3 eV). This design may miss by another amount.", "quench_ps": 13.8, "partly_crystallised": false, "strongest_bragg_peak_of_the_cations": 0.168, "barriers_ev": {"electrons": 2.871, "holes": 1.296}, "r2scan_gap_at_one_k_point_ev": 2.39, "largest_force_left_ev_angstrom": 0.093, "structure_from_learned_potential": {"lattice_angstrom": [[9.567, 5.524, 0.0], [-9.567, 5.524, 0.0], [0.0, 0.0, 47.25]], "sites_fractional": [["Ga", 0.9935, 0.4902, 0.5957], ["Ga", 0.1686, 0.8319, 0.594], ["Ga", 0.0042, 0.0041, 0.5922], ["Ga", 0.1741, 0.3353, 0.5938], ["Ga", 0.3277, 0.6612, 0.5943], ["Ga", 0.3326, 0.1653, 0.5947], ["Ga", 0.5085, 0.4978, 0.5946], ["Ga", 0.6713, 0.8343, 0.5939], ["Ga", 0.4999, 1.0, 0.592], ["Ga", 0.6651, 0.3354, 0.5915], ["Ga", 0.8415, 0.6738, 0.5977], ["Ga", 0.8396, 0.1654, 0.5896], ["N", 0.1599, 0.6602, 0.5805], ["N", 0.3334, 0.9995, 0.5801], ["N", 0.1694, 0.169, 0.5795], ["N", 0.3426, 0.5028, 0.5811], ["N", 0.499, 0.8297, 0.5817], ["N", 0.4977, 0.3292, 0.5793], ["N", 0.6733, 0.6682, 0.5816], ["N", 0.8346, 0.9979, 0.5777], ["N", 0.6711, 0.1694, 0.5801], ["N", 0.8346, 0.5033, 0.5816], ["N", 0.0045, 0.8367, 0.5809], ["N", 0.006, 0.3336, 0.5797], ["Ga", 0.1653, 0.6656, 0.5393], ["Ga", 0.3325, 0.0002, 0.5389], ["Ga", 0.1671, 0.1671, 0.5387], ["Ga", 0.3351, 0.5005, 0.5394], ["Ga", 0.4999, 0.8321, 0.5393], ["Ga", 0.4987, 0.3326, 0.5385], ["Ga", 0.6683, 0.6668, 0.5398], ["Ga", 0.8335, 0.9991, 0.5375], ["Ga", 0.6671, 0.1673, 0.5383], ["Ga", 0.8347, 0.5019, 0.5396], ["Ga", 0.0002, 0.8332, 0.5393], ["Ga", 0.0019, 0.3346, 0.5385], ["N", 0.0, 0.5, 0.5253], ["N", 0.1667, 0.8333, 0.5253], ["N", 0.0, 0.0, 0.5253], ["N", 0.1667, 0.3333, 0.5253], ["N", 0.3333, 0.6667, 0.5253], ["N", 0.3333, 0.1667, 0.5253], ["N", 0.5, 0.5, 0.5253], ["N", 0.6667, 0.8333, 0.5253], ["N", 0.5, 0.0, 0.5253], ["N", 0.6667, 0.3333, 0.5253], ["N", 0.8333, 0.6667, 0.5253], ["N", 0.8333, 0.1667, 0.5253], ["Ga", 0.0, 0.5, 0.4839], ["Ga", 0.1667, 0.8333, 0.4839], ["Ga", 0.0, 0.0, 0.4839], ["Ga", 0.1667, 0.3333, 0.4839], ["Ga", 0.3333, 0.6667, 0.4839], ["Ga", 0.3333, 0.1667, 0.4839], ["Ga", 0.5, 0.5, 0.4839], ["Ga", 0.6667, 0.8333, 0.4839], ["Ga", 0.5, 0.0, 0.4839], ["Ga", 0.6667, 0.3333, 0.4839], ["Ga", 0.8333, 0.6667, 0.4839], ["Ga", 0.8333, 0.1667, 0.4839], ["N", 0.1667, 0.6667, 0.4703], ["N", 0.3333, 1.0, 0.4703], ["N", 0.1667, 0.1667, 0.4703], ["N", 0.3333, 0.5, 0.4703], ["N", 0.5, 0.8333, 0.4703], ["N", 0.5, 0.3333, 0.4703], ["N", 0.6667, 0.6667, 0.4703], ["N", 0.8333, 1.0, 0.4703], ["N", 0.6667, 0.1667, 0.4703], ["N", 0.8333, 0.5, 0.4703], ["N", 0.0, 0.8333, 0.4703], ["N", 1.0, 0.3333, 0.4703], ["Ga", 0.1667, 0.6667, 0.4289], ["Ga", 0.3333, 1.0, 0.4289], ["Ga", 0.1667, 0.1667, 0.4289], ["Ga", 0.3333, 0.5, 0.4289], ["Ga", 0.5, 0.8333, 0.4289], ["Ga", 0.5, 0.3333, 0.4289], ["Ga", 0.6667, 0.6667, 0.4289], ["Ga", 0.8333, 1.0, 0.4289], ["Ga", 0.6667, 0.1667, 0.4289], ["Ga", 0.8333, 0.5, 0.4289], ["Ga", 0.0, 0.8333, 0.4289], ["Ga", 1.0, 0.3333, 0.4289], ["N", 0.0, 0.5, 0.4154], ["N", 0.1667, 0.8333, 0.4154], ["N", 0.0, 0.0, 0.4154], ["N", 0.1667, 0.3333, 0.4154], ["N", 0.3333, 0.6667, 0.4154], ["N", 0.3333, 0.1667, 0.4154], ["N", 0.5, 0.5, 0.4154], ["N", 0.6667, 0.8333, 0.4154], ["N", 0.5, 0.0, 0.4154], ["N", 0.6667, 0.3333, 0.4154], ["N", 0.8333, 0.6667, 0.4154], ["N", 0.8333, 0.1667, 0.4154], ["Ga", 0.0, 0.5, 0.3739], ["Ga", 0.1667, 0.8333, 0.3739], ["Ga", 0.0, 0.0, 0.3739], ["Ga", 0.1667, 0.3333, 0.3739], ["Ga", 0.3333, 0.6667, 0.3739], ["Ga", 0.3333, 0.1667, 0.3739], ["Ga", 0.5, 0.5, 0.3739], ["Ga", 0.6667, 0.8333, 0.3739], ["Ga", 0.5, 0.0, 0.3739], ["Ga", 0.6667, 0.3333, 0.3739], ["Ga", 0.8333, 0.6667, 0.3739], ["Ga", 0.8333, 0.1667, 0.3739], ["N", 0.1667, 0.6667, 0.3604], ["N", 0.3333, 1.0, 0.3604], ["N", 0.1667, 0.1667, 0.3604], ["N", 0.3333, 0.5, 0.3604], ["N", 0.5, 0.8333, 0.3604], ["N", 0.5, 0.3333, 0.3604], ["N", 0.6667, 0.6667, 0.3604], ["N", 0.8333, 1.0, 0.3604], ["N", 0.6667, 0.1667, 0.3604], ["N", 0.8333, 0.5, 0.3604], ["N", 0.0, 0.8333, 0.3604], ["N", 1.0, 0.3333, 0.3604], ["H", 0.3333, 1.0, 0.3388], ["H", 0.1667, 0.1667, 0.3388], ["H", 0.3333, 0.5, 0.3388], ["H", 0.5, 0.8333, 0.3388], ["H", 0.6667, 0.6667, 0.3388], ["H", 0.6667, 0.1667, 0.3388], ["H", 0.8333, 0.5, 0.3388], ["H", 0.0, 0.8333, 0.3388], ["H", 1.0, 0.3333, 0.3388], ["Ga", 0.9978, 0.496, 0.0003], ["Ga", 0.1633, 0.831, 0.0029], ["Ga", 0.0056, 0.003, 0.9994], ["Ga", 0.1677, 0.3322, 0.9999], ["Ga", 0.3359, 0.6666, 0.002], ["Ga", 0.3339, 0.1652, 0.9992], ["Ga", 0.5, 0.5014, 0.0003], ["Ga", 0.6689, 0.8329, 0.0003], ["Ga", 0.502, 0.9987, 0.9984], ["Ga", 0.6677, 0.333, 0.9999], ["Ga", 0.8322, 0.6651, 0.0001], ["Ga", 0.8372, 0.1671, 0.999], ["N", 0.1663, 0.6641, 0.0138], ["N", 0.3353, 0.9978, 0.0133], ["N", 0.1692, 0.1659, 0.0138], ["N", 0.3331, 0.4986, 0.0138], ["N", 0.5027, 0.8342, 0.0137], ["N", 0.5, 0.3327, 0.0126], ["N", 0.6666, 0.6656, 0.0144], ["N", 0.837, 0.0011, 0.0127], ["N", 0.6684, 0.166, 0.0125], ["N", 0.8336, 0.4998, 0.0137], ["N", 0.9971, 0.8336, 0.014], ["N", 0.0012, 0.3327, 0.0139], ["Ga", 0.1663, 0.6657, 0.0553], ["Ga", 0.3346, 0.0004, 0.0547], ["Ga", 0.167, 0.1663, 0.0548], ["Ga", 0.3332, 0.4992, 0.0551], ["Ga", 0.5009, 0.8342, 0.0549], ["Ga", 0.5, 0.3332, 0.0545], ["Ga", 0.6667, 0.6665, 0.0551], ["Ga", 0.8342, 0.0005, 0.0544], ["Ga", 0.6672, 0.1665, 0.0543], ["Ga", 0.8334, 0.5001, 0.0549], ["Ga", 0.9988, 0.8336, 0.0552], ["Ga", 0.0002, 0.3331, 0.0549], ["N", 0.0, 0.5, 0.0685], ["N", 0.1667, 0.8333, 0.0685], ["N", 0.0, 0.0, 0.0685], ["N", 0.1667, 0.3333, 0.0685], ["N", 0.3333, 0.6667, 0.0685], ["N", 0.3333, 0.1667, 0.0685], ["N", 0.5, 0.5, 0.0685], ["N", 0.6667, 0.8333, 0.0685], ["N", 0.5, 0.0, 0.0685], ["N", 0.6667, 0.3333, 0.0685], ["N", 0.8333, 0.6667, 0.0685], ["N", 0.8333, 0.1667, 0.0685], ["Ga", 0.0, 0.5, 0.1099], ["Ga", 0.1667, 0.8333, 0.1099], ["Ga", 0.0, 0.0, 0.1099], ["Ga", 0.1667, 0.3333, 0.1099], ["Ga", 0.3333, 0.6667, 0.1099], ["Ga", 0.3333, 0.1667, 0.1099], ["Ga", 0.5, 0.5, 0.1099], ["Ga", 0.6667, 0.8333, 0.1099], ["Ga", 0.5, 0.0, 0.1099], ["Ga", 0.6667, 0.3333, 0.1099], ["Ga", 0.8333, 0.6667, 0.1099], ["Ga", 0.8333, 0.1667, 0.1099], ["N", 0.1667, 0.6667, 0.1235], ["N", 0.3333, 1.0, 0.1235], ["N", 0.1667, 0.1667, 0.1235], ["N", 0.3333, 0.5, 0.1235], ["N", 0.5, 0.8333, 0.1235], ["N", 0.5, 0.3333, 0.1235], ["N", 0.6667, 0.6667, 0.1235], ["N", 0.8333, 1.0, 0.1235], ["N", 0.6667, 0.1667, 0.1235], ["N", 0.8333, 0.5, 0.1235], ["N", 0.0, 0.8333, 0.1235], ["N", 1.0, 0.3333, 0.1235], ["Ga", 0.1667, 0.6667, 0.1649], ["Ga", 0.3333, 1.0, 0.1649], ["Ga", 0.1667, 0.1667, 0.1649], ["Ga", 0.3333, 0.5, 0.1649], ["Ga", 0.5, 0.8333, 0.1649], ["Ga", 0.5, 0.3333, 0.1649], ["Ga", 0.6667, 0.6667, 0.1649], ["Ga", 0.8333, 1.0, 0.1649], ["Ga", 0.6667, 0.1667, 0.1649], ["Ga", 0.8333, 0.5, 0.1649], ["Ga", 0.0, 0.8333, 0.1649], ["Ga", 1.0, 0.3333, 0.1649], ["N", 0.0, 0.5, 0.1784], ["N", 0.1667, 0.8333, 0.1784], ["N", 0.0, 0.0, 0.1784], ["N", 0.1667, 0.3333, 0.1784], ["N", 0.3333, 0.6667, 0.1784], ["N", 0.3333, 0.1667, 0.1784], ["N", 0.5, 0.5, 0.1784], ["N", 0.6667, 0.8333, 0.1784], ["N", 0.5, 0.0, 0.1784], ["N", 0.6667, 0.3333, 0.1784], ["N", 0.8333, 0.6667, 0.1784], ["N", 0.8333, 0.1667, 0.1784], ["Ga", 0.0, 0.5, 0.2199], ["Ga", 0.1667, 0.8333, 0.2199], ["Ga", 0.0, 0.0, 0.2199], ["Ga", 0.1667, 0.3333, 0.2199], ["Ga", 0.3333, 0.6667, 0.2199], ["Ga", 0.3333, 0.1667, 0.2199], ["Ga", 0.5, 0.5, 0.2199], ["Ga", 0.6667, 0.8333, 0.2199], ["Ga", 0.5, 0.0, 0.2199], ["Ga", 0.6667, 0.3333, 0.2199], ["Ga", 0.8333, 0.6667, 0.2199], ["Ga", 0.8333, 0.1667, 0.2199], ["N", 0.1667, 0.6667, 0.2334], ["N", 0.3333, 1.0, 0.2334], ["N", 0.1667, 0.1667, 0.2334], ["N", 0.3333, 0.5, 0.2334], ["N", 0.5, 0.8333, 0.2334], ["N", 0.5, 0.3333, 0.2334], ["N", 0.6667, 0.6667, 0.2334], ["N", 0.8333, 1.0, 0.2334], ["N", 0.6667, 0.1667, 0.2334], ["N", 0.8333, 0.5, 0.2334], ["N", 0.0, 0.8333, 0.2334], ["N", 1.0, 0.3333, 0.2334], ["H", 0.3333, 1.0, 0.255], ["H", 0.1667, 0.1667, 0.255], ["H", 0.3333, 0.5, 0.255], ["H", 0.5, 0.8333, 0.255], ["H", 0.6667, 0.6667, 0.255], ["H", 0.6667, 0.1667, 0.255], ["H", 0.8333, 0.5, 0.255], ["H", 0.0, 0.8333, 0.255], ["H", 1.0, 0.3333, 0.255], ["O", 0.8951, 0.7014, 0.6353], ["O", 0.5714, 0.8072, 0.8003], ["B", 0.2234, 0.2472, 0.8739], ["Hf", 0.7494, 0.9975, 0.8236], ["Hf", 0.0463, 0.2721, 0.7222], ["O", 0.7317, 0.8765, 0.6313], ["B", 0.3552, 0.4082, 0.7145], ["O", 0.2693, 0.6611, 0.8128], ["O", 0.7151, 0.1564, 0.8109], ["O", 0.3302, 0.8928, 0.9292], ["O", 0.9142, 0.3266, 0.7415], ["O", 0.7086, 0.7055, 0.8113], ["B", 0.0982, 0.7524, 0.7665], ["Hf", 0.2042, 0.9789, 0.938], ["O", 0.5595, 0.4904, 0.6316], ["O", 0.9912, 0.3341, 0.915], ["O", 0.3444, 0.3455, 0.6886], ["O", 0.8254, 0.1234, 0.63], ["Hf", 0.7183, 0.2002, 0.6504], ["O", 0.1447, 0.219, 0.8501], ["Hf", 0.1653, 0.6656, 0.9435], ["O", 0.6454, 0.1584, 0.7257], ["O", 0.953, 0.7052, 0.8205], ["O", 0.3717, 0.2515, 0.8069], ["Hf", 0.4924, 0.6694, 0.9357], ["O", 0.8008, 0.0439, 0.7725], ["B", 0.4778, 0.603, 0.7482], ["O", 0.3975, 0.6656, 0.7502], ["O", 0.1325, 0.6579, 0.6655], ["O", 0.5307, 0.8693, 0.9188], ["Hf", 0.2044, 0.2144, 0.6603], ["O", 0.23, 0.4282, 0.8073], ["B", 0.8136, 0.4889, 0.8832], ["Hf", 0.8359, 0.8305, 0.9375], ["O", 0.5072, 0.5203, 0.961], ["O", 0.1013, 0.0069, 0.6777], ["O", 0.5023, 0.9793, 0.7715], ["O", 0.9827, 0.0368, 0.6308], ["Hf", 0.6941, 0.2374, 0.8508], ["O", 0.0273, 0.8668, 0.8625], ["O", 0.9468, 0.0588, 0.8096], ["Hf", 0.1603, 0.4676, 0.8903], ["O", 0.4428, 0.0959, 0.8295], ["O", 0.5231, 0.0366, 0.6301], ["O", 0.2687, 0.6392, 0.6319], ["O", 0.1929, 0.3582, 0.6327], ["B", 0.4726, 0.2983, 0.8859], ["Hf", 0.3873, 0.7802, 0.7804], ["O", 0.1906, 0.8296, 0.633], ["O", 0.8017, 0.2857, 0.6869], ["O", 0.321, 0.136, 0.961], ["O", 0.2109, 0.8232, 0.7847], ["O", 0.0955, 0.7503, 0.7119], ["O", 0.174, 0.5004, 0.8501], ["O", 0.3757, 0.8408, 0.662], ["O", 0.6379, 0.4356, 0.6742], ["O", 0.1015, 0.4765, 0.7032], ["B", 0.7479, 0.4774, 0.6915], ["O", 0.057, 0.1873, 0.7695], ["O", 0.1908, 0.025, 0.8974], ["O", 0.3452, 0.5636, 0.9084], ["O", 0.675, 0.8223, 0.9616], ["Hf", 0.649, 0.4907, 0.9366], ["O", 0.3102, 0.176, 0.6323], ["O", 0.6898, 0.3906, 0.8236], ["O", 0.3567, 0.2726, 0.8704], ["O", 0.8144, 0.6635, 0.9611], ["Hf", 0.0302, 0.1921, 0.934], ["Hf", 0.0282, 0.7671, 0.6661], ["O", 0.6834, 0.3506, 0.9605], ["O", 0.8816, 0.5795, 0.6877], ["O", 0.6536, 0.333, 0.6321], ["B", 0.6157, 0.7097, 0.7937], ["O", 0.1262, 0.8055, 0.9638], ["Hf", 0.9757, 0.5208, 0.7233], ["O", 0.5524, 0.004, 0.8576], ["O", 0.8531, 0.4087, 0.8687], ["O", 0.5717, 0.6258, 0.7699], ["O", 0.7419, 0.8718, 0.8573], ["O", 0.1618, 0.3099, 0.9619], ["O", 0.0165, 0.0024, 0.9583], ["O", 0.2028, 0.0301, 0.818], ["O", 0.7779, 0.5802, 0.8717], ["O", 0.3019, 0.8754, 0.8538], ["O", 0.8584, 0.0029, 0.9143], ["B", 0.6149, 0.425, 0.6454], ["O", 0.1699, 0.2703, 0.899], ["B", 0.25, 0.7475, 0.6472], ["Hf", 0.6847, 0.1418, 0.766], ["O", 0.8649, 0.1881, 0.96], ["B", 0.9348, 0.0944, 0.7814], ["B", 0.0111, 0.9823, 0.7003], ["O", 0.6645, 0.6746, 0.917], ["B", 0.225, 0.5298, 0.8232], ["O", 0.9851, 0.0692, 0.7146], ["B", 0.4271, 0.9865, 0.8482], ["B", 0.0691, 0.9079, 0.8898], ["Hf", 0.1482, 0.8329, 0.8264], ["B", 0.466, 0.926, 0.9364], ["O", 0.0385, 0.8255, 0.7541], ["O", 0.9504, 0.4126, 0.6333], ["O", 0.5936, 0.0399, 0.6746], ["O", 0.7362, 0.4058, 0.7173], ["Hf", 0.7038, 0.9951, 0.8897], ["O", 0.2419, 0.3543, 0.732], ["O", 0.3356, 0.6713, 0.962], ["Hf", 0.8247, 0.7329, 0.8457], ["O", 0.8107, 0.132, 0.8578], ["O", 0.4739, 0.5244, 0.7251], ["O", 0.7051, 0.1579, 0.908], ["Hf", 0.8162, 0.3098, 0.9343], ["B", 0.3454, 0.1288, 0.8184], ["B", 0.4891, 0.9622, 0.6561], ["O", 0.8017, 0.4731, 0.9129], ["O", 0.5012, 0.3653, 0.9113], ["B", 0.7243, 0.2721, 0.7111], ["O", 0.6667, 0.3204, 0.7725], ["O", 0.0009, 0.4996, 0.9609], ["Hf", 0.1791, 0.2312, 0.809], ["O", 0.0528, 0.6175, 0.7601], ["O", 0.9466, 0.8391, 0.7079], ["O", 0.0619, 0.269, 0.6779], ["O", 0.5611, 0.2599, 0.875], ["O", 0.1229, 0.6146, 0.9048], ["B", 0.8456, 0.0048, 0.6325], ["Hf", 0.1117, 0.4579, 0.6581], ["B", 0.6745, 0.3601, 0.7978], ["O", 0.9935, 0.8301, 0.9133], ["O", 0.529, 0.9985, 0.96], ["B", 0.0295, 0.8076, 0.7255]]}, "structure_after_r2scan": {"lattice_angstrom": [[9.567, 5.524, 0.0], [-9.567, 5.524, 0.0], [0.0, 0.0, 47.25]], "sites_fractional": [["Ga", 0.9917, 0.4906, 0.596], ["Ga", 0.1672, 0.8316, 0.5947], ["Ga", 0.0034, 0.0049, 0.5924], ["Ga", 0.1715, 0.3354, 0.5942], ["Ga", 0.3249, 0.6607, 0.5946], ["Ga", 0.3299, 0.1658, 0.5953], ["Ga", 0.5058, 0.4986, 0.5941], ["Ga", 0.6701, 0.8343, 0.5939], ["Ga", 0.4983, 0.0009, 0.5926], ["Ga", 0.6626, 0.3364, 0.5921], ["Ga", 0.8403, 0.6737, 0.5979], ["Ga", 0.8383, 0.1664, 0.5898], ["N", 0.1581, 0.6605, 0.5805], ["N", 0.3319, 0.0, 0.5805], ["N", 0.1677, 0.1698, 0.5796], ["N", 0.3396, 0.5027, 0.5811], ["N", 0.4975, 0.8304, 0.5821], ["N", 0.4955, 0.3289, 0.5793], ["N", 0.6723, 0.6688, 0.5814], ["N", 0.8339, 0.999, 0.5778], ["N", 0.6695, 0.1702, 0.5804], ["N", 0.8327, 0.5031, 0.5817], ["N", 0.0038, 0.8375, 0.5812], ["N", 0.0043, 0.3344, 0.5798], ["Ga", 0.1649, 0.6657, 0.5394], ["Ga", 0.3322, 0.0003, 0.5392], ["Ga", 0.167, 0.1674, 0.5388], ["Ga", 0.3346, 0.5005, 0.5394], ["Ga", 0.4995, 0.8322, 0.5395], ["Ga", 0.4984, 0.3323, 0.5386], ["Ga", 0.6684, 0.667, 0.5398], ["Ga", 0.8336, 0.9993, 0.5377], ["Ga", 0.6668, 0.1675, 0.5385], ["Ga", 0.8344, 0.5018, 0.5397], ["Ga", 0.0003, 0.8334, 0.5396], ["Ga", 0.0019, 0.3348, 0.5386], ["N", 0.0, 0.5, 0.5253], ["N", 0.1667, 0.8333, 0.5253], ["N", 0.0, 0.0, 0.5253], ["N", 0.1667, 0.3333, 0.5253], ["N", 0.3333, 0.6667, 0.5253], ["N", 0.3333, 0.1667, 0.5253], ["N", 0.5, 0.5, 0.5253], ["N", 0.6667, 0.8333, 0.5253], ["N", 0.5, 0.0, 0.5253], ["N", 0.6667, 0.3333, 0.5253], ["N", 0.8333, 0.6667, 0.5253], ["N", 0.8333, 0.1667, 0.5253], ["Ga", 0.0, 0.5, 0.4839], ["Ga", 0.1667, 0.8333, 0.4839], ["Ga", 0.0, 0.0, 0.4839], ["Ga", 0.1667, 0.3333, 0.4839], ["Ga", 0.3333, 0.6667, 0.4839], ["Ga", 0.3333, 0.1667, 0.4839], ["Ga", 0.5, 0.5, 0.4839], ["Ga", 0.6667, 0.8333, 0.4839], ["Ga", 0.5, 0.0, 0.4839], ["Ga", 0.6667, 0.3333, 0.4839], ["Ga", 0.8333, 0.6667, 0.4839], ["Ga", 0.8333, 0.1667, 0.4839], ["N", 0.1667, 0.6667, 0.4703], ["N", 0.3333, 1.0, 0.4703], ["N", 0.1667, 0.1667, 0.4703], ["N", 0.3333, 0.5, 0.4703], ["N", 0.5, 0.8333, 0.4703], ["N", 0.5, 0.3333, 0.4703], ["N", 0.6667, 0.6667, 0.4703], ["N", 0.8333, 1.0, 0.4703], ["N", 0.6667, 0.1667, 0.4703], ["N", 0.8333, 0.5, 0.4703], ["N", 0.0, 0.8333, 0.4703], ["N", 1.0, 0.3333, 0.4703], ["Ga", 0.1667, 0.6667, 0.4289], ["Ga", 0.3333, 1.0, 0.4289], ["Ga", 0.1667, 0.1667, 0.4289], ["Ga", 0.3333, 0.5, 0.4289], ["Ga", 0.5, 0.8333, 0.4289], ["Ga", 0.5, 0.3333, 0.4289], ["Ga", 0.6667, 0.6667, 0.4289], ["Ga", 0.8333, 1.0, 0.4289], ["Ga", 0.6667, 0.1667, 0.4289], ["Ga", 0.8333, 0.5, 0.4289], ["Ga", 0.0, 0.8333, 0.4289], ["Ga", 1.0, 0.3333, 0.4289], ["N", 0.0, 0.5, 0.4154], ["N", 0.1667, 0.8333, 0.4154], ["N", 0.0, 0.0, 0.4154], ["N", 0.1667, 0.3333, 0.4154], ["N", 0.3333, 0.6667, 0.4154], ["N", 0.3333, 0.1667, 0.4154], ["N", 0.5, 0.5, 0.4154], ["N", 0.6667, 0.8333, 0.4154], ["N", 0.5, 0.0, 0.4154], ["N", 0.6667, 0.3333, 0.4154], ["N", 0.8333, 0.6667, 0.4154], ["N", 0.8333, 0.1667, 0.4154], ["Ga", 0.0, 0.5, 0.3739], ["Ga", 0.1667, 0.8333, 0.3739], ["Ga", 0.0, 0.0, 0.3739], ["Ga", 0.1667, 0.3333, 0.3739], ["Ga", 0.3333, 0.6667, 0.3739], ["Ga", 0.3333, 0.1667, 0.3739], ["Ga", 0.5, 0.5, 0.3739], ["Ga", 0.6667, 0.8333, 0.3739], ["Ga", 0.5, 0.0, 0.3739], ["Ga", 0.6667, 0.3333, 0.3739], ["Ga", 0.8333, 0.6667, 0.3739], ["Ga", 0.8333, 0.1667, 0.3739], ["N", 0.1667, 0.6667, 0.3604], ["N", 0.3333, 1.0, 0.3604], ["N", 0.1667, 0.1667, 0.3604], ["N", 0.3333, 0.5, 0.3604], ["N", 0.5, 0.8333, 0.3604], ["N", 0.5, 0.3333, 0.3604], ["N", 0.6667, 0.6667, 0.3604], ["N", 0.8333, 1.0, 0.3604], ["N", 0.6667, 0.1667, 0.3604], ["N", 0.8333, 0.5, 0.3604], ["N", 0.0, 0.8333, 0.3604], ["N", 1.0, 0.3333, 0.3604], ["H", 0.3333, 1.0, 0.3388], ["H", 0.1667, 0.1667, 0.3388], ["H", 0.3333, 0.5, 0.3388], ["H", 0.5, 0.8333, 0.3388], ["H", 0.6667, 0.6667, 0.3388], ["H", 0.6667, 0.1667, 0.3388], ["H", 0.8333, 0.5, 0.3388], ["H", 0.0, 0.8333, 0.3388], ["H", 1.0, 0.3333, 0.3388], ["Ga", 0.9992, 0.4978, 0.9995], ["Ga", 0.1622, 0.8292, 0.0016], ["Ga", 0.0031, 0.0029, 0.9991], ["Ga", 0.1655, 0.3318, 0.9995], ["Ga", 0.3345, 0.669, 0.0031], ["Ga", 0.3309, 0.1631, 0.9989], ["Ga", 0.4974, 0.5013, 0.0005], ["Ga", 0.6659, 0.8326, 0.0007], ["Ga", 0.5004, 0.9983, 0.9979], ["Ga", 0.6657, 0.3336, 0.9998], ["Ga", 0.8305, 0.6651, 0.9997], ["Ga", 0.8357, 0.1677, 0.9989], ["N", 0.1643, 0.6645, 0.0144], ["N", 0.3335, 0.9967, 0.0129], ["N", 0.1674, 0.1658, 0.0136], ["N", 0.3309, 0.4987, 0.0138], ["N", 0.5026, 0.8366, 0.0143], ["N", 0.4974, 0.332, 0.0124], ["N", 0.6651, 0.6653, 0.0143], ["N", 0.8352, 0.0011, 0.0126], ["N", 0.6666, 0.1663, 0.0122], ["N", 0.8333, 0.5002, 0.0132], ["N", 0.9966, 0.8336, 0.0133], ["N", 0.9997, 0.3329, 0.0137], ["Ga", 0.1657, 0.666, 0.0554], ["Ga", 0.3341, 0.9999, 0.0544], ["Ga", 0.1668, 0.1664, 0.0546], ["Ga", 0.3327, 0.499, 0.0551], ["Ga", 0.5011, 0.8349, 0.0552], ["Ga", 0.4994, 0.3329, 0.0544], ["Ga", 0.6666, 0.6665, 0.0551], ["Ga", 0.8341, 0.0006, 0.0544], ["Ga", 0.6667, 0.1663, 0.0541], ["Ga", 0.8336, 0.5003, 0.0546], ["Ga", 0.9989, 0.8336, 0.0548], ["Ga", 0.0001, 0.3333, 0.0546], ["N", 0.0, 0.5, 0.0685], ["N", 0.1667, 0.8333, 0.0685], ["N", 0.0, 0.0, 0.0685], ["N", 0.1667, 0.3333, 0.0685], ["N", 0.3333, 0.6667, 0.0685], ["N", 0.3333, 0.1667, 0.0685], ["N", 0.5, 0.5, 0.0685], ["N", 0.6667, 0.8333, 0.0685], ["N", 0.5, 0.0, 0.0685], ["N", 0.6667, 0.3333, 0.0685], ["N", 0.8333, 0.6667, 0.0685], ["N", 0.8333, 0.1667, 0.0685], ["Ga", 0.0, 0.5, 0.1099], ["Ga", 0.1667, 0.8333, 0.1099], ["Ga", 0.0, 0.0, 0.1099], ["Ga", 0.1667, 0.3333, 0.1099], ["Ga", 0.3333, 0.6667, 0.1099], ["Ga", 0.3333, 0.1667, 0.1099], ["Ga", 0.5, 0.5, 0.1099], ["Ga", 0.6667, 0.8333, 0.1099], ["Ga", 0.5, 0.0, 0.1099], ["Ga", 0.6667, 0.3333, 0.1099], ["Ga", 0.8333, 0.6667, 0.1099], ["Ga", 0.8333, 0.1667, 0.1099], ["N", 0.1667, 0.6667, 0.1235], ["N", 0.3333, 1.0, 0.1235], ["N", 0.1667, 0.1667, 0.1235], ["N", 0.3333, 0.5, 0.1235], ["N", 0.5, 0.8333, 0.1235], ["N", 0.5, 0.3333, 0.1235], ["N", 0.6667, 0.6667, 0.1235], ["N", 0.8333, 1.0, 0.1235], ["N", 0.6667, 0.1667, 0.1235], ["N", 0.8333, 0.5, 0.1235], ["N", 0.0, 0.8333, 0.1235], ["N", 1.0, 0.3333, 0.1235], ["Ga", 0.1667, 0.6667, 0.1649], ["Ga", 0.3333, 1.0, 0.1649], ["Ga", 0.1667, 0.1667, 0.1649], ["Ga", 0.3333, 0.5, 0.1649], ["Ga", 0.5, 0.8333, 0.1649], ["Ga", 0.5, 0.3333, 0.1649], ["Ga", 0.6667, 0.6667, 0.1649], ["Ga", 0.8333, 1.0, 0.1649], ["Ga", 0.6667, 0.1667, 0.1649], ["Ga", 0.8333, 0.5, 0.1649], ["Ga", 0.0, 0.8333, 0.1649], ["Ga", 1.0, 0.3333, 0.1649], ["N", 0.0, 0.5, 0.1784], ["N", 0.1667, 0.8333, 0.1784], ["N", 0.0, 0.0, 0.1784], ["N", 0.1667, 0.3333, 0.1784], ["N", 0.3333, 0.6667, 0.1784], ["N", 0.3333, 0.1667, 0.1784], ["N", 0.5, 0.5, 0.1784], ["N", 0.6667, 0.8333, 0.1784], ["N", 0.5, 0.0, 0.1784], ["N", 0.6667, 0.3333, 0.1784], ["N", 0.8333, 0.6667, 0.1784], ["N", 0.8333, 0.1667, 0.1784], ["Ga", 0.0, 0.5, 0.2199], ["Ga", 0.1667, 0.8333, 0.2199], ["Ga", 0.0, 0.0, 0.2199], ["Ga", 0.1667, 0.3333, 0.2199], ["Ga", 0.3333, 0.6667, 0.2199], ["Ga", 0.3333, 0.1667, 0.2199], ["Ga", 0.5, 0.5, 0.2199], ["Ga", 0.6667, 0.8333, 0.2199], ["Ga", 0.5, 0.0, 0.2199], ["Ga", 0.6667, 0.3333, 0.2199], ["Ga", 0.8333, 0.6667, 0.2199], ["Ga", 0.8333, 0.1667, 0.2199], ["N", 0.1667, 0.6667, 0.2334], ["N", 0.3333, 1.0, 0.2334], ["N", 0.1667, 0.1667, 0.2334], ["N", 0.3333, 0.5, 0.2334], ["N", 0.5, 0.8333, 0.2334], ["N", 0.5, 0.3333, 0.2334], ["N", 0.6667, 0.6667, 0.2334], ["N", 0.8333, 1.0, 0.2334], ["N", 0.6667, 0.1667, 0.2334], ["N", 0.8333, 0.5, 0.2334], ["N", 0.0, 0.8333, 0.2334], ["N", 1.0, 0.3333, 0.2334], ["H", 0.3333, 1.0, 0.255], ["H", 0.1667, 0.1667, 0.255], ["H", 0.3333, 0.5, 0.255], ["H", 0.5, 0.8333, 0.255], ["H", 0.6667, 0.6667, 0.255], ["H", 0.6667, 0.1667, 0.255], ["H", 0.8333, 0.5, 0.255], ["H", 0.0, 0.8333, 0.255], ["H", 1.0, 0.3333, 0.255], ["O", 0.8928, 0.7002, 0.6354], ["O", 0.57, 0.8107, 0.7985], ["B", 0.2109, 0.2487, 0.873], ["Hf", 0.7245, 0.0, 0.822], ["Hf", 0.0227, 0.259, 0.7224], ["O", 0.7322, 0.8784, 0.631], ["B", 0.3332, 0.4047, 0.7141], ["O", 0.3009, 0.6555, 0.8126], ["O", 0.709, 0.1709, 0.8104], ["O", 0.3274, 0.8937, 0.9266], ["O", 0.881, 0.308, 0.7417], ["O", 0.6437, 0.656, 0.8157], ["B", 0.0715, 0.7296, 0.7693], ["Hf", 0.1971, 0.9718, 0.9372], ["O", 0.5503, 0.4895, 0.631], ["O", 0.9724, 0.3255, 0.9143], ["O", 0.3224, 0.3399, 0.6884], ["O", 0.8239, 0.1252, 0.6301], ["Hf", 0.712, 0.1971, 0.6506], ["O", 0.1291, 0.2109, 0.8495], ["Hf", 0.1696, 0.6589, 0.9403], ["O", 0.6058, 0.1599, 0.7262], ["O", 0.9209, 0.7221, 0.8175], ["O", 0.3577, 0.257, 0.8057], ["Hf", 0.4808, 0.669, 0.937], ["O", 0.7786, 0.0465, 0.7723], ["B", 0.4567, 0.6028, 0.7476], ["O", 0.3878, 0.6775, 0.7489], ["O", 0.1329, 0.6569, 0.6672], ["O", 0.5261, 0.8675, 0.9184], ["Hf", 0.185, 0.2037, 0.6602], ["O", 0.1988, 0.4118, 0.8062], ["B", 0.8045, 0.4881, 0.8835], ["Hf", 0.8249, 0.8303, 0.9375], ["O", 0.4984, 0.5189, 0.9611], ["O", 0.0877, 0.9917, 0.6781], ["O", 0.4927, 0.9876, 0.7744], ["O", 0.9825, 0.0407, 0.631], ["Hf", 0.6794, 0.2389, 0.8506], ["O", 0.0055, 0.8632, 0.8629], ["O", 0.924, 0.0541, 0.8088], ["Hf", 0.1333, 0.4666, 0.8895], ["O", 0.4305, 0.1026, 0.8283], ["O", 0.5186, 0.0375, 0.6309], ["O", 0.2595, 0.6331, 0.6318], ["O", 0.1818, 0.3533, 0.633], ["B", 0.4596, 0.2998, 0.8856], ["Hf", 0.3793, 0.7853, 0.7807], ["O", 0.1856, 0.8238, 0.6336], ["O", 0.7687, 0.283, 0.6877], ["O", 0.3084, 0.1265, 0.9609], ["O", 0.1814, 0.7942, 0.7884], ["O", 0.0768, 0.7342, 0.7138], ["O", 0.18, 0.5038, 0.8501], ["O", 0.3762, 0.8344, 0.6613], ["O", 0.624, 0.4395, 0.674], ["O", 0.072, 0.461, 0.7038], ["B", 0.7328, 0.4782, 0.6913], ["O", 0.0336, 0.1773, 0.7679], ["O", 0.1703, 0.0255, 0.8975], ["O", 0.2964, 0.5732, 0.9157], ["O", 0.6629, 0.8194, 0.9619], ["Hf", 0.6405, 0.4902, 0.9362], ["O", 0.2986, 0.1721, 0.6327], ["O", 0.6706, 0.3941, 0.825], ["O", 0.3445, 0.2733, 0.8698], ["O", 0.8061, 0.6638, 0.9607], ["Hf", 0.0238, 0.1911, 0.9333], ["Hf", 0.021, 0.7593, 0.6671], ["O", 0.6738, 0.3501, 0.9603], ["O", 0.869, 0.572, 0.6871], ["O", 0.6459, 0.3325, 0.6326], ["B", 0.5835, 0.6905, 0.7949], ["O", 0.129, 0.7997, 0.9626], ["Hf", 0.9495, 0.5074, 0.7243], ["O", 0.5378, 0.9991, 0.8531], ["O", 0.8438, 0.4088, 0.8682], ["O", 0.5409, 0.6123, 0.7703], ["O", 0.7256, 0.8719, 0.8554], ["O", 0.1531, 0.3074, 0.9615], ["O", 0.0044, 0.9996, 0.9583], ["O", 0.1906, 0.0344, 0.8155], ["O", 0.7689, 0.5801, 0.8725], ["O", 0.2856, 0.8742, 0.8494], ["O", 0.8494, 0.0011, 0.9132], ["B", 0.6047, 0.4244, 0.6452], ["O", 0.1613, 0.279, 0.8979], ["B", 0.2463, 0.7429, 0.6477], ["Hf", 0.6721, 0.1547, 0.7657], ["O", 0.8558, 0.1849, 0.9596], ["B", 0.9118, 0.0903, 0.7807], ["B", 0.9989, 0.9705, 0.7008], ["O", 0.6511, 0.6748, 0.917], ["B", 0.2268, 0.5244, 0.8228], ["O", 0.9729, 0.0609, 0.7137], ["B", 0.4124, 0.9852, 0.8445], ["B", 0.05, 0.9058, 0.8901], ["Hf", 0.1165, 0.8411, 0.8275], ["B", 0.4614, 0.9271, 0.9353], ["O", 0.0227, 0.8112, 0.7562], ["O", 0.9438, 0.4127, 0.6337], ["O", 0.6022, 0.0256, 0.6736], ["O", 0.7138, 0.4098, 0.7178], ["Hf", 0.696, 0.9915, 0.8887], ["O", 0.2191, 0.3492, 0.7316], ["O", 0.3432, 0.6868, 0.9642], ["Hf", 0.7895, 0.7216, 0.8453], ["O", 0.7936, 0.1319, 0.8574], ["O", 0.4498, 0.5235, 0.7242], ["O", 0.6874, 0.1503, 0.9073], ["Hf", 0.7984, 0.2987, 0.9336], ["B", 0.3348, 0.1355, 0.8168], ["B", 0.4914, 0.9549, 0.6561], ["O", 0.7887, 0.466, 0.9129], ["O", 0.4895, 0.3727, 0.9105], ["B", 0.6892, 0.2711, 0.7115], ["O", 0.6521, 0.3317, 0.7736], ["O", 0.0095, 0.5021, 0.9605], ["Hf", 0.1563, 0.2208, 0.8081], ["O", 0.0189, 0.5944, 0.7621], ["O", 0.9347, 0.8304, 0.7099], ["O", 0.0414, 0.2594, 0.6774], ["O", 0.5461, 0.2554, 0.8761], ["O", 0.0899, 0.6104, 0.9028], ["B", 0.8443, 0.0071, 0.6327], ["Hf", 0.1027, 0.4541, 0.6588], ["B", 0.6567, 0.3696, 0.7989], ["O", 0.9794, 0.8256, 0.9135], ["O", 0.5211, 0.0004, 0.9592], ["B", 0.0142, 0.795, 0.7275]]}, "definitions": "The barrier for holes is the channel's valence edge less the insulator's, and that for electrons is the insulator's conduction edge less the channel's. By our own rule, the glass's valence edge passes over one filled level for every 20 anions, which in oxides usually puts it 0.2 to 0.7 eV under the highest, and with nitrogen can put it further. Its conduction edge passes over up to as many empty levels that are spread over fewer than ten atoms.", "run_times": ["r²SCAN and HSE06 on the channel's crystal (4 atoms): 11 s on 16 vCPUs (Intel Xeon).", "melt, quench and vibrations of the glass with PET-MAD, 6 runs (110 atoms): 899 to 1,088 s each on 4 vCPUs (Intel Xeon).", "r²SCAN relaxation of the glass in the DFT code, 6 runs (110 atoms): 247 to 1,365 s each on 16 vCPUs (AMD EPYC, Intel Xeon).", "levels of the glass in the DFT code, once with HSE06 and twice with dielectric-dependent PBE0, 6 runs (110 atoms): 320 to 625 s each on 16 vCPUs (AMD EPYC, Intel Xeon).", "melt and quench of the insulator on the channel with PET-MAD, 10 runs (298 atoms): 925 to 2,507 s each on 16 vCPUs (AMD EPYC, Intel Xeon).", "r²SCAN relaxation of the stack in the DFT code, 10 runs (388 atoms): 523 to 1,309 s each on 16 vCPUs (AMD EPYC, Intel Xeon)."]}